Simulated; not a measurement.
{"formula": "Y5Ge3O", "space_group": "P6_3/mcm", "property": "barrier to an atom's migration", "of": {"atom": "O", "mechanism": "interstitial", "path": "the easiest that leads in all three directions"}, "method": {"name": "r²SCAN in a supercell, on paths from nudged elastic bands in the learned potential PET-MAD", "program": "The DFT code, with UPET 0.3.1 and ASE 3.30 for the paths", "known_error": ""}, "notes": ["The barrier is the least energy, above the lowest form of one isolated interstitial, at which the hops that were found join into one network in three directions. The energy to make the interstitial, its binding to other defects, and zero-point motion are left out.", "The supercell has 54 atoms and repeats every 10.5 Å, with the crystal's lattice held. The interstitial is neutral, since the crystal is a metal.", "The potential's own figures, the hops' lengths and the size corrections come from structures that the learned potential PET-MAD relaxed and DFT didn't. The potential was trained on r²SCAN.", "Each energy has its own size correction, for the strain between the defect and its periodic copies, which the potential finds in a cell of 216 atoms.", "The search follows a limited number of forms and hops, and can miss a lower path.", "Fixed settings of the search for hops, unless a run says otherwise: BFGS relaxes the defect's forms to 0.015 eV/Å or for 150 steps, whichever comes first. Each hop is first relaxed halfway along, in up to 5 of the roomiest ways past the atoms in between. Only hops that may bear on a barrier, and a few more, get a band, by one of those ways. Another way gets one only if its middle lies below that band's top, so a lower way can be missed. A band starts with 5 to 9 images between its ends, and has springs of 1 eV/Å² and the improved tangent. FIRE moves it to 0.3 eV/Å or for 25 steps, and then, with its top image climbing and looser limits for the others, to 0.04 eV/Å or for 80 steps. A band that passes a resting place is split there. A top image that hasn't settled is then moved on its own, by BFGS. A hop is given up if its ends relax to other places, if over 0.12 eV/Å is left on its top image, or if an atom jumps over 2.2 Å between images. In a larger cell BFGS relaxes each form and saddle to 0.01 eV/Å or for 110 steps, with a saddle kept from moving along its unstable mode, or along its band if none is found. It counts as lost there if its fastest atom's distance to one of its 4 nearest neighbours changes by over 0.3 Å. Any band still running 120 minutes into the search is stopped, and so is any relaxation at 180 minutes.", "Fixed settings of the denser bands in PET-MAD: up to 12 hops that still have no saddle, and may decide the easiest path or the barrier that was asked for, get such bands from two starts, and keep the lower. Those have 7 to 35 images between their ends, whatever number the run has set, and springs of 5 eV/Å². FIRE moves them whole for up to 250 steps, and only then do their top images climb, by BFGS. They are given up 220 minutes into the search, and in this potential the search's other two limits on time are 180 minutes longer than usual.", "Fixed settings of DFT's correction of a hop: it takes up to 10 quasi-Newton steps, which start from the potential's force constants and move no atom over 0.2 Å. They end once the next is predicted to change the energy by under 0.02 eV, or 0.06 after the last that is allowed, and that change is added. A saddle whose first forces reach 0.15 eV/Å (rms) is also tested by a step off it, if any step is left."], "caution": "Some of these results are doubtful; see the notes after them.", "values": {"barrier_in_all_three_directions_eV": 1.36, "hops_calculated_in_DFT": [{"between": "form C and form D", "length_Å": 1.44, "direction": "along ⟨2 −1 0⟩", "saddle_above_the_lowest_form_eV": 1.28}, {"between": "form A and form D", "length_Å": 2.11, "saddle_above_the_lowest_form_eV": 1.34}, {"between": "form D and form D", "length_Å": 3.18, "direction": "in the ac plane", "saddle_above_the_lowest_form_eV": 1.35}, {"between": "form C and form D", "length_Å": 1.3, "direction": "in the ab plane", "saddle_above_the_lowest_form_eV": 1.36}, {"between": "form A and form C", "length_Å": 2.65, "saddle_above_the_lowest_form_eV": 1.79}], "neighbours_of_the_moving_atom": {"at_the_limiting_saddle": "3 Y at 2.08 Å and 2 Ge at 2.38 to 2.56 Å", "nearest_other_atom_there": "Ge at 3.50 Å", "nearest_Y_there_had_they_not_moved": "2.04 Å"}, "size_correction_in_the_barrier_eV": -0.05, "by_the_learned_potential_alone": {"barrier_in_all_three_directions_eV": 1.32, "energies_along_the_limiting_hop_without_size_correction_eV": [0.88, 0.98, 1.24, 1.37, 1.32, 1.18, 1.13], "limiting_hop_bows_by_Å": 0.0}}, "structure": {"cell": {"a": 8.433, "c": 6.286}, "sites": [["Y", "4d", "1/3", "2/3", 0], ["Y", "6g", 0.2306, 0, 0.25], ["Ge", "6g", 0.6024, 0, 0.25], ["O", "2b", 0, 0, 0]], "relaxed_in": "r²SCAN", "starting_structure": "a guess, made by putting other elements into another crystal's structure, and relaxing or resizing it with learned potentials"}, "ground_state": {"method": "r²SCAN", "program": "dft", "energy_above_hull_meV_per_atom": 7, "magnetic_order": "none"}, "notes_on_the_results": {"notes": ["As the potential relaxes it, without DFT, the interstitial can rest in several forms. Form A is at (0.28, 0.28, 0.06), with 1 Ge at 2.16 Å and 3 Y at 2.19 to 2.38 Å. Form B, which is 0.56 eV higher, is a pair of O atoms 2.40 Å apart, in place of one on a site of O. Form C, which is 0.83 eV higher, is at (0.15, 0.53, 0.25), with 1 Ge at 1.91 Å and 3 Y at 2.17 Å. Form D, which is 1.08 eV higher, is at (0.28, 0.49, 0.25), with 1 Ge at 1.95 Å and 3 Y at 2.17 to 2.22 Å.", "The path passes a resting place that DFT didn't calculate, and that the potential, on a structure that it alone relaxed, puts within 0.05 eV of the lowest form. If DFT had it lower than that form, the barrier would be higher by the difference.", "On the potential's interstitial and saddle, r²SCAN found forces of 0.08 eV/Å (rms). Relaxing them in r²SCAN moved atoms by up to 0.04 Å. That took 1 step for the interstitial and 1 step for the saddle.", "Of 24 candidate hops, the potential has a finished band for 19. The search dropped 3 of the 24 beforehand, for lying over about 5 eV halfway or for sliding to another resting place. With no correction for the cell's size, it has the limiting hop's top at 1.37 eV. The lowest hops that this calculation left to the potential are one from form A to form A, of 2.53 Å along ⟨201⟩, with its top at 0.51 eV; one from form A to form A, in which 2 atoms move together, by 2.43 and 2.43 Å, at 0.78 eV; one from form B to form B, in which 2 atoms move together, by 1.21 and 1.20 Å, at 0.80 eV. Those with no finished band include one from form A to form C, of 2.72 Å, whose roughly relaxed middle lies at 1.93 eV.", "The easiest path, which crosses the crystal along c, takes 0.71 eV, by a calculation that rests partly on structures which only the potential relaxed.", "In the supercell the potential has 0.80 eV for the saddle that limits its own easiest path, and on the same structures, with no atom moved, a second potential, PET-OMat, has 0.79 eV."]}, "run_times": {"this_property": ["The learned potential PET-MAD, relaxations and nudged elastic bands for an interstitial's hops, then single points of the smaller cell in PET-OMat (55 atoms, at least 19 paths, minima and saddles relaxed again with 217 atoms): 93 min on 16 vCPUs (AMD EPYC).", "The learned potential PET-MAD, finite-difference Hessian to precondition DFT's steps, 6 runs (55 atoms): 32 to 50 s each on 4 vCPUs (AMD EPYC), summing to 4.0 min.", "r²SCAN single point, 13 runs (55 atoms, 54 k-points): 62 s to 2.9 min each on 16 vCPUs (AMD EPYC), summing to 24 min.", "Together these used 32 vCPU-hours."]}}